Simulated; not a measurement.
{"series": "Reduction of Ni(III) with 1 × L, at a net charge of +2, to Ni(II), with no proton", "what_changes": "the ligand L", "about": "These values are gathered from the members' own records, and the series may have further members that aren't given here. A pair of members is compared in the methods that have both. The methods disagree on it if two put it in opposite orders, each by more than any stated margin, and it's otherwise too close to tell if one is within that margin. Signs are counted likewise. A percentage is null where the mean size is within the margin. Agreement between methods doesn't show that they're right.", "quantities": [{"quantity": "standard potential against the hydrogen electrode, in V, with 12 outer waters", "methods_and_checks": ["Single points in def2-TZVPD and SMD water, with any CCSD(T) in a local approximation (DLPNO) and near its basis limit, on B3LYP-D4's structures and vibrations of the lowest forms that a learned potential proposed, at 25 °C. Any CCSD(T) has ωB97M-V's outer waters. All methods share their arrangements, which scatter by about 6 kJ/mol a solute, so small differences between members may be chance. Against 76 potentials that were measured, or follow from measured constants, ωB97M-V's values with 12 outer waters were 0.20 V off on average (34% of their mean size), with a mean error of +0.12. The other methods' average misses were: PBE0-D3(BJ) 0.19, r²SCAN-D4 0.31, CCSD(T) 0.08 (on 12). Between like-charged cases that differ only in the ion or the ligand, the 104 changes were off by 35% of their measured mean size, and 96% of the 83 of 0.2 V or more had the right sign. Within one oxidation state, the 46 changes were off by 14% of their measured mean size, and 100% of the 35 of 0.2 V or more had the right sign. The check of ωB97M-V, whose marks were 0.3 V, 50% and 85%, was passed."], "members": [{"member": "chloride", "note": "[NiCl(H₂O)₅]²⁺ + e⁻ ⇌ [NiCl(H₂O)₅]⁺. Its record lists a doubt.", "ωB97M-V": 2.71, "PBE0-D3(BJ)": 2.59, "r²SCAN-D4": 1.89}, {"member": "fluoride", "note": "[NiF(H₂O)₅]²⁺ + e⁻ ⇌ [NiF(H₂O)₅]⁺. Its record lists a doubt.", "ωB97M-V": 2.8, "PBE0-D3(BJ)": 2.73, "r²SCAN-D4": 1.95}, {"member": "peroxide", "note": "[Ni(HO₂)(H₂O)₅]²⁺ + e⁻ ⇌ [Ni(HO₂)(H₂O)₅]⁺. For a cluster of [Ni(HO₂)(H₂O)₅]²⁺: Its HO₂ has a spin population of 1.0 in ωB97M-V, and so is largely a radical. The centre's oxidation state is only formal. Its record lists a doubt.", "ωB97M-V": 1.15, "PBE0-D3(BJ)": 1.06, "r²SCAN-D4": 1.05}], "agreement": {"margin": 0.05, "all methods": {"on_each_member's_sign": {"agree": 3, "disagree": 0}, "on_each_pair's_order": {"agree": 3, "disagree": 0}}, "PBE0-D3(BJ) against ωB97M-V": {"on_each_member's_sign": {"agree": 3, "disagree": 0}, "on_each_pair's_order": {"agree": 3, "disagree": 0}, "mean_difference": -0.0933, "mean_absolute_difference_as_percent_of_the_mean_size": 4.2, "mean_absolute_difference_in_changes_between_members_as_percent_of_their_mean_size": 3.0}, "r²SCAN-D4 against ωB97M-V": {"on_each_member's_sign": {"agree": 3, "disagree": 0}, "on_each_pair's_order": {"agree": 3, "disagree": 0}, "mean_difference": -0.59, "mean_absolute_difference_as_percent_of_the_mean_size": 26.6, "mean_absolute_difference_in_changes_between_members_as_percent_of_their_mean_size": 45.5}}}, {"quantity": "standard potential against the hydrogen electrode, in V, with no outer waters", "methods_and_checks": ["Single points in def2-TZVPD and SMD water, with any CCSD(T) in a local approximation (DLPNO) and near its basis limit, on B3LYP-D4's structures and vibrations of the lowest forms that a learned potential proposed, at 25 °C. Each species' form was chosen by ωB97M-V, allowing for outer waters, and so needn't be its lowest without them, or in another method. Against 76 potentials that were measured, or follow from measured constants, ωB97M-V's values with no outer waters were 0.47 V off on average (83% of their mean size), with a mean error of +0.43. The other methods' average misses were: PBE0-D3(BJ) 0.36, r²SCAN-D4 0.27, LC-ωPBE-D3(BJ) 0.44, CCSD(T) 0.29 (on 12). Between like-charged cases that differ only in the ion or the ligand, the 104 changes were off by 29% of their measured mean size, and 99% of the 83 of 0.2 V or more had the right sign. Within one oxidation state, the 46 changes were off by 18% of their measured mean size, and 100% of the 35 of 0.2 V or more had the right sign. The check of ωB97M-V, whose marks were 0.3 V, 50% and 85%, was missed."], "members": [{"member": "chloride", "note": "[NiCl(H₂O)₅]²⁺ + e⁻ ⇌ [NiCl(H₂O)₅]⁺. Its record lists a doubt.", "ωB97M-V": 3.33, "PBE0-D3(BJ)": 3.05, "r²SCAN-D4": 2.43, "LC-ωPBE-D3(BJ)": 3.08}, {"member": "fluoride", "note": "[NiF(H₂O)₅]²⁺ + e⁻ ⇌ [NiF(H₂O)₅]⁺. Its record lists a doubt.", "ωB97M-V": 3.2, "PBE0-D3(BJ)": 2.94, "r²SCAN-D4": 2.27, "LC-ωPBE-D3(BJ)": 2.96}, {"member": "peroxide", "note": "[Ni(HO₂)(H₂O)₅]²⁺ + e⁻ ⇌ [Ni(HO₂)(H₂O)₅]⁺. For [Ni(HO₂)(H₂O)₅]²⁺: Its HO₂ has a spin population of 1.0 in ωB97M-V, and so is largely a radical. The centre's oxidation state is only formal. Its record lists a doubt.", "ωB97M-V": 1.15, "PBE0-D3(BJ)": 0.89, "r²SCAN-D4": 0.89, "LC-ωPBE-D3(BJ)": 0.89}], "agreement": {"margin": 0.05, "all methods": {"on_each_member's_sign": {"agree": 3, "disagree": 0}, "on_each_pair's_order": {"agree": 3, "disagree": 0}}, "PBE0-D3(BJ) against ωB97M-V": {"on_each_member's_sign": {"agree": 3, "disagree": 0}, "on_each_pair's_order": {"agree": 3, "disagree": 0}, "mean_difference": -0.267, "mean_absolute_difference_as_percent_of_the_mean_size": 10.4, "mean_absolute_difference_in_changes_between_members_as_percent_of_their_mean_size": 0.9}, "r²SCAN-D4 against ωB97M-V": {"on_each_member's_sign": {"agree": 3, "disagree": 0}, "on_each_pair's_order": {"agree": 3, "disagree": 0}, "mean_difference": -0.697, "mean_absolute_difference_as_percent_of_the_mean_size": 27.2, "mean_absolute_difference_in_changes_between_members_as_percent_of_their_mean_size": 30.7}, "LC-ωPBE-D3(BJ) against ωB97M-V": {"on_each_member's_sign": {"agree": 3, "disagree": 0}, "on_each_pair's_order": {"agree": 3, "disagree": 0}, "mean_difference": -0.25, "mean_absolute_difference_as_percent_of_the_mean_size": 9.8, "mean_absolute_difference_in_changes_between_members_as_percent_of_their_mean_size": 0.9}}}]}